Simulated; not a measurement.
{"formula": "Gd2Rh2Cd", "space_group": "Immm", "property": "optical response and colour of a metal", "method": {"name": "r²SCAN", "program": "dft", "known_error": "In our tests on 21 metals, its reflectance near 633 nm missed the measured one by 4 percentage points in the median, but by 19 to 28 in copper, TiN and AuAl₂, and in an earlier test by 38 in VN."}, "notes": ["The spectrum is that of independent particles, without local fields or spin–orbit coupling. The free electrons' damping isn't calculated, but taken as 0.1 eV. The transitions between bands are smeared by 0.1 eV, and their lifetimes, which would smooth peaks and dips, are left out.", "A reflectance is a flat surface's at normal incidence, and the colour is that of its mirror reflection in daylight. They and ε are means over polarisations. The film is free-standing and has that mean ε, and the sunlight is AM1.5G. The sphere is far smaller than the wavelength, and a value for a range is a mean over photon energy. The dip is the lowest clear local minimum from 390 to 750 nm, and its place is only rough.", "These are the figures of the magnetic order that is given, and can change much with that order. The plasma energy and colour can be far off if the moments are false. r²SCAN misplaces the f levels of Gd, so the transitions from or to them are unreliable.", "The lowest plasmon is taken as the first energy at which ε₁ rises through zero with an ε₂ under 2, or under 5 if that zero is sharp. The strongest peak of energy loss can lie far higher. Over 8 eV ε₁ often grazes zero, so the plasmon can be many eV wide, and another zero could have counted. Its energy hasn't been tested against measurement.", "The remaining notes are on the crystal's structure and ground state.", "r²SCAN can choose the wrong magnetic order in a metal."], "structure": {"cell": {"a": 4.42, "b": 5.936, "c": 8.153}, "sites": [["Gd", "4i", 0, 0, 0.2937], ["Rh", "4g", 0, 0.2773, 0], ["Cd", "2b", 0, 0.5, 0.5]], "relaxed_in": "r²SCAN", "starting_structure": "a calculated one from the Alexandria database"}, "values": {"unscreened_plasma_energy_of_free_electrons_eV": 3.88, "least_unscreened_plasma_energy_over_polarisations_eV": 3.55, "polarisation_of_plasmon_and_onset": "along a", "lowest_plasmon_eV": 11.85, "interband_onset_eV": null, "reflectance_percent": {"450 nm": 48, "550 nm": 47, "633 nm": 48, "650 nm": 49}, "permittivity_at_633_nm": {"ε1": 2.0, "ε2": 16}, "dip_in_reflectance": {"wavelength_nm": 540, "reflectance_percent": 47}, "interband_ε2": {"0.5 eV": 45, "0.75 eV": 42, "1 eV": 28, "1.25 eV": 21, "1.5 eV": 19, "2 eV": 16, "3 eV": 16, "5 eV": 6.5}, "colour_CIELAB": {"L*": 75, "a*": 1, "b*": 0, "C*": 1}, "sunlight_absorbed_by_an_opaque_piece_percent": 45, "daylight_through_a_10_nm_film_percent": 28, "width_of_hyperbolic_range_eV": 0.0, "absorption_of_a_small_sphere_in_water_um2_per_um3": {"400 to 700 nm": 15, "700 to 1350 nm": 6.5}, "mean_interband_ε2_from_800_to_2500_nm": 30}, "ground_state": {"method": "r²SCAN", "program": "dft", "energy_above_hull_meV_per_atom": 1, "magnetic_order": "ferromagnetic"}, "notes_on_the_results": {"notes": ["The free electrons' plasma energy is 3.88 eV (4.4 along a, 3.5 along b and 3.6 along c). The plasmon is given for light polarised along a, where the crystal conducts best. That polarisation's ε₁ first rises through zero at 2.05 eV, but with an ε₂ of 15 that is too damped to count as a plasmon. The lowest zero that is sharp, or has little loss, is the plasmon at 11.85 eV.", "For light polarised along a, the ε₂ of the transitions between bands is already over 1 at 0.3 eV, the lowest energy that is looked at, so no onset is given. A clear window, in which it stays under 1 just above the plasmon, is looked for only where the plasmon lies under 5 eV.", "At 633 nm, by axis, ε is −0.64 + 14i along a, 1.1 + 20i along b and 5.4 + 14i along c. Depending on the polarisation, it reflects 49% along a, 53% along b and 43% along c, a contrast of 10 points.", "The absorption of a small sphere of it in water has no strong, clear peak between 0.5 and 5 eV, but rises to 82 μm² per μm³ by 5 eV. The sphere's plasmon needs ε₁ near −3.5 and a small ε₂.", "From 2.42 eV to 3.51 eV, ε₁ is negative for one polarisation and positive for another, and that is the widest of several such stretches. But to count as hyperbolic it has to be larger in size than ε₂ in both, and no such range is 0.05 eV wide. Within that stretch it comes nearest at 3.10 eV, where ε is −0.54 + 12i along a, −2.4 + 16i along b and 2.9 + 19i along c."]}, "run_times": {"this_property": ["r²SCAN single point with independent-particle optics (5 atoms, 1,008 k-points, 252-point k-mesh for the optics, 118 bands, k·p interpolation between the k-points, spin-polarised): 3.9 min on 4 vCPUs (Intel Xeon)."]}}